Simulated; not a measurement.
{"formula": "NiRh4CuAl2", "space_group": "P4/mmm", "property": "relaxed structure and formation energy", "method": {"name": "r²SCAN", "program": "dft", "known_error": "On magnetic metals in our tests, it missed measured formation enthalpies by 0.08 eV per atom and volumes by 2% on average. Its competing phases and elements may have used any of our builds. Put on one zero, their energies agreed within 0.13 meV per atom in nine of ten, but about one magnetic run in fifty ended in another state."}, "notes": ["A learned potential took the relaxation's first steps, and DFT finished it. No distortion of lower symmetry was looked for, except any that an order of spins or orbitals brings, so the crystal may be unstable against one.", "The hull is built from a list of measured and predicted phases of these elements, in the same method. Most of those were relaxed by a learned potential and then loosely by DFT, which in a few left the potential's cell as it was.", "In our tests the cohesive energies of 22 transition metals missed by 0.4 eV per atom on average, and a compound carries its elements' errors in proportion.", "The states at the Fermi level are averaged over about 0.1 eV.", "A label such as Al1 counts that element's sites, in the structure's order.", "The formation energy is relative to ferromagnetic fcc Ni, fcc Rh, fcc Cu and fcc Al.", "Our list of phases has no other structure of this formula, so none was compared.", "r²SCAN can give a metal moments that are too large, or that the real one lacks, and can choose the wrong order."], "structure": {"cell": {"a": 4.177, "c": 5.922}, "sites": [["Ni", "1a", 0, 0, 0], ["Rh", "4i", 0, 0.5, 0.2474], ["Cu", "1d", 0.5, 0.5, 0.5], ["Al", "1b", 0, 0, 0.5], ["Al", "1c", 0.5, 0.5, 0]], "relaxed_in": "r²SCAN", "before_relaxation": {"source": "a calculated one from the Open Quantum Materials Database", "space_group": "P4/mmm", "cell": {"a": 4.217, "c": 5.97}, "sites": [["Ni", "1a", 0, 0, 0], ["Rh", "4i", 0, 0.5, 0.2467], ["Cu", "1d", 0.5, 0.5, 0.5], ["Al", "1b", 0, 0, 0.5], ["Al", "1c", 0.5, 0.5, 0]]}}, "values": {"formation_energy_eV_per_atom": -0.579, "energy_above_hull_meV_per_atom": 33, "cohesive_energy_eV_per_atom": 5.27, "band_gap_eV": 0.0, "states_at_fermi_level_per_eV_per_atom": 0.46, "unenhanced_sommerfeld_coefficient_mJ_per_K2_per_mol_of_atoms": 1.09, "density_g_per_cm3": 9.45, "volume_Å3_per_atom": 12.92, "magnetic_order": "ferromagnetic", "kind_of_order_is_decided_in_this_method": true, "net_moment_μB_per_formula_unit": 2.38, "dimensions_of_bonding": 3, "is_polar": false, "nearest_neighbours_Å": {"Ni–Rh": 2.55, "Rh–Al": 2.55, "Rh–Cu": 2.57}, "neighbours": {"Ni": "8 Rh at 2.55 Å and 6 Al (4 at 2.95 and 2 at 2.96 Å)", "Rh": "2 Ni at 2.55 Å, 4 Al (2 at 2.55 and 2 at 2.57 Å), 2 Cu at 2.57 Å and 6 Rh (1 at 2.93, 4 at 2.95 and 1 at 2.99 Å)", "Cu": "8 Rh at 2.57 Å and 6 Al (4 at 2.95 and 2 at 2.96 Å)", "Al1": "8 Rh at 2.57 Å, 4 Cu at 2.95 Å and 2 Ni at 2.96 Å", "Al2": "8 Rh at 2.55 Å, 4 Ni at 2.95 Å and 2 Cu at 2.96 Å"}, "lowest_mixture_of_other_formulas": [{"formula": "Rh4CuAl3", "space_group": "R-3m", "share_of_atoms": 0.667, "formation_energy_eV_per_atom": -0.917, "structure_is_by_analogy": true}, {"formula": "Ni4Rh", "space_group": "I4/m", "share_of_atoms": 0.156, "formation_energy_eV_per_atom": -0.002, "structure_is_from": "Alexandria"}, {"formula": "Rh", "share_of_atoms": 0.135}, {"formula": "Cu", "share_of_atoms": 0.042}], "energy_above_that_mixture_meV_per_atom": 33}, "run_times": {"relaxation_and_ground_state": ["The learned potential PET-OMat, first guess at the structure, which DFT may not use (8 atoms): 13 s on 4 vCPUs (Intel Xeon).", "r²SCAN single point, 8 runs (8 atoms): from 7 s (96 k-points, spin-polarised) to 32 s (1,152 k-points, spin-polarised) on 4 vCPUs (AMD EPYC), summing to 2.2 min.", "r²SCAN single point, 8 runs (spin-polarised): from 7 s (16 atoms, 245 k-points, light settings) to 56 s (32 atoms, 288 k-points) on 16 vCPUs (AMD EPYC), summing to 2.7 min.", "r²SCAN relaxation, 2 runs (spin-polarised): 11 s (8 atoms, 392 k-points, 6 steps) and 75 s (32 atoms, 288 k-points, 4 steps) on 16 vCPUs (AMD EPYC).", "r²SCAN single point (16 atoms, 432 k-points, spin-polarised): 2.6 min on 16 vCPUs (AMD EPYC).", "r²SCAN single point with band energies (8 atoms, 1,152 k-points, bands at 207 k-points, spin-polarised): 16 s on 16 vCPUs (AMD EPYC).", "Together these used 2.0 vCPU-hours."]}}